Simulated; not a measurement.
{"formula": "Ca3CuSi3", "space_group": "C2/m", "property": "electric field gradients and quadrupole couplings", "method": {"name": "r²SCAN", "program": "dft", "known_error": "In our tests on 74 crystals, 83 quadrupole couplings of various elements lay typically 10% from the measured ones, and within 25% four times in five, though small ones can be far off."}, "notes": ["The gradients are for atoms at rest. Vzz is the tensor's principal value of largest size. A coupling is the size of eQVzz/h, for the isotope's tabulated quadrupole moment Q (Stone, IAEA, INDC(NDS)-0833, 2021). A site's number counts its element's sites in the structure's order."], "caution": "Some of these results are doubtful; see the notes after them.", "structure": {"cell": {"a": 10.476, "b": 4.376, "c": 14.028, "beta": 111.49}, "sites": [["Ca", "4i", 0.0448, 0, 0.3832], ["Ca", "4i", 0.1007, 0, 0.9212], ["Ca", "4i", 0.2523, 0, 0.2299], ["Cu", "4i", 0.246, 0, 0.6027], ["Si", "4i", 0.3742, 0, 0.4594], ["Si", "4i", 0.3967, 0, 0.9238], ["Si", "4i", 0.4486, 0, 0.7684]], "relaxed_in": "r²SCAN", "starting_structure": "a calculated one from the Alexandria database"}, "values": {"sites": {"Ca1": {"Vzz_1e21_V_per_m2": 1.46, "asymmetry": 0.03, "isotope": "43Ca", "quadrupole_coupling_size_MHz": 1.44, "highest_NQR_line_MHz": 0.309}, "Ca2": {"Vzz_1e21_V_per_m2": -0.59, "asymmetry": 0.85, "isotope": "43Ca", "quadrupole_coupling_size_MHz": 0.586, "highest_NQR_line_MHz": 0.116}, "Ca3": {"Vzz_1e21_V_per_m2": 1.1, "asymmetry": 0.61, "isotope": "43Ca", "quadrupole_coupling_size_MHz": 1.09, "highest_NQR_line_MHz": 0.224}, "Cu": {"Vzz_1e21_V_per_m2": 3.49, "asymmetry": 0.08, "Vzz_axis": "towards a neighbouring Si", "isotope": "63Cu", "quadrupole_coupling_size_MHz": 18.5, "highest_NQR_line_MHz": 9.28}, "Si1": {"Vzz_1e21_V_per_m2": 2.72, "asymmetry": 0.1}, "Si2": {"Vzz_1e21_V_per_m2": 2.65, "asymmetry": 0.4}, "Si3": {"Vzz_1e21_V_per_m2": 3.19, "asymmetry": 0.19}}}, "ground_state": {"method": "r²SCAN", "program": "dft", "energy_above_hull_meV_per_atom": 5, "magnetic_order": "none"}, "notes_on_the_results": {"notes": ["By Löwdin's projections, Cu's d orbitals hold 9.71 electrons, and dxy + dx²−y² − (dxz + dyz)/2 − dz² is −0.02, with z along the axis of Vzz. These counts move charge from anions to cations, so they compare only between sites with like neighbours, and to about 0.03 electron. A positive imbalance makes Vzz more positive, but uneven p orbitals, which aren't counted, often outweigh it.", "At Ca1, Ca2, Ca3, Si1, Si2 and Si3, a coarser mesh of k-points may change the gradient by up to a quarter, or by 0.04 × 10²¹ V/m² where it is small.", "Where the asymmetry is near 1, Vzz's sign and axis say little."]}, "run_times": {"this_property": ["r²SCAN single point with electric field gradients, 2 runs (14 atoms): 15 s (288 k-points) and 22 s (735 k-points) on 16 vCPUs (AMD EPYC).", "r²SCAN single point (14 atoms, 288 k-points): 16 s on 16 vCPUs (AMD EPYC).", "Together these used 14 vCPU-minutes."]}}